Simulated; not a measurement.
{"material": "amorphous Hf₂Nb₂O₉ on Si₃Ge", "family": "amorphous insulators on silicon, germanium and other cubic channels", "design": {"channel": "Si3Ge", "host": "Hf", "guest": "Nb", "share": 0.5, "nitrogen": 0}, "what": "one periodic stack of amorphous Hf₂Nb₂O₉ and Si₃Ge(001), with two interfaces", "formula": "Hf18Nb18Ge24O97Si64", "method": "A stack is periodic, with two abrupt interfaces on Si₃Ge(001), and has no native oxide, interlayer, hydrogen or fixed charge. The insulator has just enough extra anions to take the electrons of the faces' cut bonds. The channel is an unstrained, ordered cell of eight atoms, and not a random alloy. The insulator was melted and quenched between the faces by the learned potential PET-MAD, with every mass set to 25 u, under restraints that keep the channel whole, its back bonds free of anions, the anions apart and the film unpolarised. Then r²SCAN relaxed it for up to about eight steps at one k-point, with the channel's inner planes held, and lined up the two sides by the potentials at their atoms. The insulator's edges are medians over 6 cells of the glass alone, which PET-MAD quenched and r²SCAN relaxed. They are from PBE0 with 1/ε∞ of exact exchange, in one snapshot of PET-MAD's zero-point and 300 K vibrations. The channel's edges are HSE06's at r²SCAN's lattice, with the valence edge raised as spin–orbit coupling raises r²SCAN's. The code is our DFT code, but for the channel's lattice and spin–orbit shift and the glass's ε∞, which are VASP's.", "check_against_measurements": {"summary": "This method failed its check, against internal photoemission from one group on 12 channels and photoemission from seven groups on silicon. Between channels, a change in the insulator's conduction edge over the channel's valence edge was 0.68 eV off (root mean square), where 0.5 was allowed and predicting no change gives 0.70. A change of insulator was 0.69 eV off for electrons, against 0.64, and 0.87 for holes, against 0.92. Without silica, both were about twice as far off as predicting no change. Against internal photoemission, the conduction edges of insulators other than silica lay 0.5 eV too low on silicon, on average, and 0.5 eV too high on germanium. Barriers for holes were 0.7 eV too high on average, and Al₂O₃'s and HfO₂'s on silicon 0.9 to 2.3 eV too high. Nine of the alloy channels weren't compared, SiGe among them. The channel's gap, which the barrier for electrons subtracts, is unchecked, as are the density, the permittivity and the bonds.", "properties": {}}, "caveats": ["The potential feels no long-range field, and it sets where the ions near the interface end up, and so the interface's dipole. Melting eight pairs again in r²SCAN moved their mean barriers by up to 0.7 eV, and the standard errors leave that out.", "A stack has a gap if r²SCAN gives it over 0.3 eV at its one k-point. The others are averaged in, and the mean is unsound if they are the majority.", "By our own rule, a cell is partly crystallised if its cations' strongest Bragg peak is over half a perfect crystal's. Glassy ones have 0.15 to 0.4 of it, and some lie between.", "The hybrid's gaps of these glasses can miss those of real films by about 2 eV either way. Silica's is 9.9 eV against a measured 8.9 (Afanas'ev and Stesmans, 2000)."], "against_photoemission": "This very pair wasn't compared. In the check's Al₂Hf₂O₇ on Si, the insulator's conduction edge over the channel's valence edge is 0.76 eV below one group's measured value, and the barrier for holes is 1.77 eV above one group's measured value. In the check's HfO₂ on Si, the insulator's conduction edge over the channel's valence edge is 0.65 eV below the median of 3 series of measurements (whose values span 0.1 eV), and the barrier for holes is 1.12 eV above the median of 6 series of measurements (whose values span 0.6 eV). In the check's Hf₀.₇Si₀.₃O₂ on Si, the insulator's conduction edge over the channel's valence edge is 0.37 eV below the median of 2 series of measurements (whose values span 0.5 eV), and the barrier for holes is 1.20 eV above the median of 2 series of measurements (whose values span 0.6 eV). In the check's Hf₀.₉Si₀.₁O₂ on Si, the insulator's conduction edge over the channel's valence edge is 0.25 eV below one group's measured value, and the barrier for holes is 0.63 eV above one group's measured value. This design may miss by another amount.", "this_stack": {"electron_barrier_ev": 0.388, "hole_barrier_ev": 4.182, "r2scan_gap_at_one_k_point_ev": 0.108}, "mean_of_all_stacks": {"electron_barrier_ev": 0.735, "hole_barrier_ev": 3.835, "percent_with_a_gap": 60.0}, "partly_crystallised": false, "strongest_bragg_peak_of_the_cations": 0.232, "mean_atom_of_the_channel_faces": {"bonds_to_insulator_anions": 2.062, "bonds_to_insulator_cations": 0.0, "bonds_along_the_face": 0.0, "share_with_under_four_bonds": 0.0}, "largest_force_left_ev_angstrom": 0.171, "quench_ps": 13.8, "structure_from_learned_potential": {"lattice_angstrom": [[10.99, 0.0, 0.0], [0.0, 10.99, 0.0], [0.0, 0.0, 31.956]], "sites_fractional": [["Si", 0.0185, 0.0197, 0.4303], ["Si", 0.2254, 0.221, 0.4301], ["Si", 0.0236, 0.5211, 0.4323], ["Si", 0.2405, 0.717, 0.4349], ["Si", 0.5311, 0.0234, 0.4304], ["Si", 0.7272, 0.2384, 0.4331], ["Si", 0.5194, 0.5307, 0.4341], ["Si", 0.7409, 0.7229, 0.4328], ["Ge", 0.1237, 0.3724, 0.3893], ["Si", 0.3798, 0.1249, 0.3894], ["Ge", 0.1294, 0.8689, 0.3921], ["Si", 0.3806, 0.6277, 0.3875], ["Ge", 0.6166, 0.3766, 0.3906], ["Si", 0.8767, 0.1336, 0.3898], ["Ge", 0.6321, 0.8712, 0.39], ["Si", 0.8814, 0.624, 0.3883], ["Si", 0.9985, 0.2515, 0.3445], ["Ge", 0.2524, 0.9975, 0.3459], ["Si", 0.0018, 0.7513, 0.3453], ["Ge", 0.2535, 0.4996, 0.345], ["Si", 0.4974, 0.2515, 0.345], ["Ge", 0.7547, 0.0024, 0.3454], ["Si", 0.5017, 0.7534, 0.3447], ["Ge", 0.7506, 0.4986, 0.3456], ["Si", 0.1236, 0.1264, 0.3009], ["Si", 0.3764, 0.3736, 0.3009], ["Si", 0.1236, 0.6264, 0.3009], ["Si", 0.3764, 0.8736, 0.3009], ["Si", 0.6236, 0.1264, 0.3009], ["Si", 0.8764, 0.3736, 0.3009], ["Si", 0.6236, 0.6264, 0.3009], ["Si", 0.8764, 0.8736, 0.3009], ["Si", 0.9986, 0.0014, 0.2589], ["Si", 0.2514, 0.2486, 0.2589], ["Si", 0.9986, 0.5014, 0.2589], ["Si", 0.2514, 0.7486, 0.2589], ["Si", 0.4986, 0.0014, 0.2589], ["Si", 0.7514, 0.2486, 0.2589], ["Si", 0.4986, 0.5014, 0.2589], ["Si", 0.7514, 0.7486, 0.2589], ["Ge", 0.1236, 0.3736, 0.2159], ["Si", 0.3764, 0.1264, 0.2159], ["Ge", 0.1236, 0.8736, 0.2159], ["Si", 0.3764, 0.6264, 0.2159], ["Ge", 0.6236, 0.3736, 0.2159], ["Si", 0.8764, 0.1264, 0.2159], ["Ge", 0.6236, 0.8736, 0.2159], ["Si", 0.8764, 0.6264, 0.2159], ["Si", 0.9986, 0.2486, 0.172], ["Ge", 0.2514, 0.0014, 0.172], ["Si", 0.9986, 0.7486, 0.172], ["Ge", 0.2514, 0.5014, 0.172], ["Si", 0.4986, 0.2486, 0.172], ["Ge", 0.7514, 0.0014, 0.172], ["Si", 0.4986, 0.7486, 0.172], ["Ge", 0.7514, 0.5014, 0.172], ["Si", 0.1236, 0.1264, 0.129], ["Si", 0.3764, 0.3736, 0.129], ["Si", 0.1236, 0.6264, 0.129], ["Si", 0.3764, 0.8736, 0.129], ["Si", 0.6236, 0.1264, 0.129], ["Si", 0.8764, 0.3736, 0.129], ["Si", 0.6236, 0.6264, 0.129], ["Si", 0.8764, 0.8736, 0.129], ["Si", 0.0069, 0.0012, 0.0864], ["Si", 0.2449, 0.2565, 0.0865], ["Si", 0.0003, 0.5014, 0.0868], ["Si", 0.2505, 0.751, 0.0845], ["Si", 0.4965, 0.0046, 0.0874], ["Si", 0.7541, 0.25, 0.0837], ["Si", 0.5, 0.4993, 0.0849], ["Si", 0.7495, 0.7477, 0.0895], ["Ge", 0.102, 0.3625, 0.041], ["Si", 0.3786, 0.1371, 0.0456], ["Ge", 0.123, 0.8744, 0.0389], ["Si", 0.3767, 0.6276, 0.0418], ["Ge", 0.6226, 0.3705, 0.0383], ["Si", 0.9038, 0.1414, 0.0434], ["Ge", 0.6146, 0.8645, 0.0486], ["Si", 0.8758, 0.631, 0.0466], ["Si", 0.0117, 0.1785, 0.9769], ["Ge", 0.2496, 0.0267, 0.9989], ["Si", 0.9614, 0.7736, 0.0006], ["Ge", 0.2484, 0.4903, 0.9994], ["Si", 0.4603, 0.279, 0.9963], ["Ge", 0.7745, 0.9834, 0.0187], ["Si", 0.5235, 0.7282, 0.9988], ["Ge", 0.7417, 0.5236, 0.9992], ["O", 0.0085, 0.7033, 0.9591], ["O", 0.5314, 0.0241, 0.8995], ["Hf", 0.9427, 0.0287, 0.8874], ["O", 0.1964, 0.5589, 0.8028], ["Hf", 0.8219, 0.402, 0.6228], ["Hf", 0.3922, 0.8558, 0.9076], ["O", 0.2084, 0.56, 0.9492], ["O", 0.9763, 0.066, 0.9465], ["O", 0.3071, 0.6702, 0.5764], ["O", 0.06, 0.1624, 0.6319], ["Nb", 0.5474, 0.2379, 0.5884], ["Nb", 0.8998, 0.085, 0.6604], ["O", 0.2934, 0.4639, 0.542], ["Nb", 0.6278, 0.6919, 0.8181], ["O", 0.8544, 0.9421, 0.8346], ["O", 0.6163, 0.3336, 0.8076], ["Nb", 0.3649, 0.9058, 0.613], ["O", 0.6837, 0.0794, 0.9831], ["O", 0.9454, 0.6482, 0.7995], ["Hf", 0.8665, 0.3778, 0.9088], ["O", 0.2819, 0.8788, 0.7264], ["O", 0.9728, 0.47, 0.4764], ["Nb", 0.999, 0.1543, 0.5677], ["O", 0.7494, 0.0111, 0.6645], ["O", 0.2251, 0.8218, 0.9391], ["O", 0.4351, 0.2169, 0.856], ["O", 0.5554, 0.2094, 0.6492], ["O", 0.6335, 0.1261, 0.4423], ["O", 0.1819, 0.4053, 0.6306], ["Hf", 0.3984, 0.6369, 0.5226], ["Hf", 0.8869, 0.8689, 0.5176], ["O", 0.7676, 0.3231, 0.743], ["O", 0.0549, 0.6604, 0.6342], ["O", 0.1674, 0.1162, 0.7688], ["O", 0.0011, 0.7594, 0.5509], ["O", 0.9349, 0.4577, 0.6756], ["O", 0.8475, 0.1103, 0.6005], ["O", 0.3041, 0.5674, 0.6667], ["Hf", 0.3338, 0.6628, 0.8202], ["O", 0.8045, 0.494, 0.9497], ["O", 0.7169, 0.2704, 0.9156], ["O", 0.4097, 0.6934, 0.7512], ["Hf", 0.1118, 0.5254, 0.6738], ["O", 0.5087, 0.5457, 0.5813], ["Nb", 0.2129, 0.2697, 0.7554], ["O", 0.5504, 0.7393, 0.5309], ["O", 0.3033, 0.7047, 0.8795], ["O", 0.9248, 0.2154, 0.8749], ["O", 0.758, 0.0169, 0.9019], ["O", 0.8007, 0.7627, 0.4769], ["O", 0.1272, 0.3328, 0.8071], ["O", 0.4757, 0.7971, 0.9578], ["O", 0.3786, 0.789, 0.657], ["O", 0.4893, 0.9679, 0.475], ["O", 0.2656, 0.2745, 0.4765], ["Nb", 0.9176, 0.3227, 0.7166], ["Nb", 0.3636, 0.1397, 0.9037], ["Hf", 0.2162, 0.9885, 0.8127], ["O", 0.4868, 0.2127, 0.9491], ["O", 0.7594, 0.3063, 0.4765], ["O", 0.9641, 0.9272, 0.6434], ["Nb", 0.3014, 0.7193, 0.7058], ["O", 0.0303, 0.4305, 0.8741], ["Hf", 0.2293, 0.2294, 0.6326], ["O", 0.9616, 0.1554, 0.7141], ["O", 0.0004, 0.9908, 0.5567], ["O", 0.0958, 0.0777, 0.851], ["O", 0.1267, 0.1165, 0.4429], ["O", 0.5363, 0.8116, 0.8649], ["O", 0.76, 0.743, 0.8494], ["Hf", 0.8676, 0.3898, 0.5169], ["O", 0.5336, 0.2076, 0.7382], ["O", 0.7292, 0.9476, 0.5364], ["Nb", 0.0407, 0.5162, 0.8196], ["O", 0.0587, 0.6532, 0.8646], ["O", 0.3108, 0.0011, 0.8706], ["O", 0.0108, 0.8554, 0.889], ["O", 0.3909, 0.0519, 0.7867], ["O", 0.1304, 0.6192, 0.4433], ["Hf", 0.4414, 0.8973, 0.7587], ["O", 0.9344, 0.4232, 0.7769], ["Nb", 0.3057, 0.2995, 0.5323], ["O", 0.9373, 0.3577, 0.5782], ["Nb", 0.0363, 0.807, 0.6057], ["O", 0.4658, 0.2491, 0.5324], ["O", 0.2304, 0.24, 0.9051], ["O", 0.6864, 0.3243, 0.5856], ["O", 0.5858, 0.0801, 0.5746], ["O", 0.0813, 0.8636, 0.8049], ["O", 0.1549, 0.1578, 0.988], ["Hf", 0.6758, 0.634, 0.5774], ["O", 0.7729, 0.5287, 0.5418], ["O", 0.3813, 0.3163, 0.6024], ["O", 0.1069, 0.3715, 0.7197], ["O", 0.6261, 0.6316, 0.9852], ["O", 0.9589, 0.2173, 0.5173], ["O", 0.3, 0.2221, 0.6954], ["Nb", 0.5069, 0.2024, 0.8011], ["O", 0.5001, 0.9821, 0.7059], ["Hf", 0.097, 0.2595, 0.8629], ["Nb", 0.9584, 0.7925, 0.8353], ["O", 0.4957, 0.5896, 0.83], ["O", 0.3711, 0.9316, 0.5549], ["O", 0.3515, 0.0674, 0.635], ["O", 0.6347, 0.6227, 0.4421], ["O", 0.9801, 0.3032, 0.9526], ["O", 0.8055, 0.448, 0.8497], ["O", 0.3087, 0.7337, 0.4796], ["O", 0.6994, 0.579, 0.7793], ["O", 0.1476, 0.6537, 0.7173], ["Nb", 0.4643, 0.1408, 0.692], ["O", 0.6033, 0.8363, 0.7879], ["O", 0.1899, 0.8749, 0.61], ["O", 0.1881, 0.2071, 0.5657], ["O", 0.5495, 0.8759, 0.6045], ["O", 0.73, 0.5518, 0.6283], ["O", 0.3657, 0.3847, 0.9834], ["Nb", 0.7576, 0.4257, 0.7947], ["O", 0.9591, 0.961, 0.4716], ["O", 0.8568, 0.872, 0.9881], ["O", 0.8288, 0.2626, 0.6647], ["O", 0.6182, 0.0803, 0.8174], ["O", 0.7863, 0.7872, 0.5921], ["O", 0.4557, 0.5108, 0.4792], ["Hf", 0.6657, 0.9403, 0.8524], ["Nb", 0.6464, 0.1273, 0.9307], ["Hf", 0.5389, 0.9227, 0.5314], ["O", 0.3586, 0.3056, 0.7788], ["Hf", 0.7171, 0.951, 0.6039], ["O", 0.3279, 0.8381, 0.8082], ["Nb", 0.1402, 0.6926, 0.9202], ["Hf", 0.3433, 0.5193, 0.6066], ["O", 0.3365, 0.019, 0.9498]]}, "structure_after_r2scan": {"lattice_angstrom": [[10.99, 0.0, 0.0], [0.0, 10.99, 0.0], [0.0, 0.0, 31.956]], "sites_fractional": [["Si", 0.0165, 0.0204, 0.4263], ["Si", 0.2256, 0.2157, 0.4285], ["Si", 0.0204, 0.5196, 0.431], ["Si", 0.2364, 0.7155, 0.4323], ["Si", 0.5322, 0.0201, 0.4335], ["Si", 0.7247, 0.2376, 0.4323], ["Si", 0.5155, 0.5281, 0.4307], ["Si", 0.7376, 0.7168, 0.4299], ["Ge", 0.1239, 0.3703, 0.3896], ["Si", 0.382, 0.1198, 0.3904], ["Ge", 0.1274, 0.8674, 0.3906], ["Si", 0.3784, 0.6284, 0.3862], ["Ge", 0.6138, 0.3732, 0.3896], ["Si", 0.8739, 0.1355, 0.389], ["Ge", 0.6293, 0.8713, 0.3907], ["Si", 0.8796, 0.6205, 0.3869], ["Si", 0.9978, 0.2512, 0.3439], ["Ge", 0.2528, 0.9971, 0.3453], ["Si", 0.0002, 0.7489, 0.3444], ["Ge", 0.2519, 0.4988, 0.3444], ["Si", 0.4955, 0.2475, 0.3445], ["Ge", 0.7529, 0.0017, 0.3451], ["Si", 0.5014, 0.7538, 0.3441], ["Ge", 0.7487, 0.4963, 0.3446], ["Si", 0.1236, 0.1264, 0.3009], ["Si", 0.3764, 0.3736, 0.3009], ["Si", 0.1236, 0.6264, 0.3009], ["Si", 0.3764, 0.8736, 0.3009], ["Si", 0.6236, 0.1264, 0.3009], ["Si", 0.8764, 0.3736, 0.3009], ["Si", 0.6236, 0.6264, 0.3009], ["Si", 0.8764, 0.8736, 0.3009], ["Si", 0.9986, 0.0014, 0.2589], ["Si", 0.2514, 0.2486, 0.2589], ["Si", 0.9986, 0.5014, 0.2589], ["Si", 0.2514, 0.7486, 0.2589], ["Si", 0.4986, 0.0014, 0.2589], ["Si", 0.7514, 0.2486, 0.2589], ["Si", 0.4986, 0.5014, 0.2589], ["Si", 0.7514, 0.7486, 0.2589], ["Ge", 0.1236, 0.3736, 0.2159], ["Si", 0.3764, 0.1264, 0.2159], ["Ge", 0.1236, 0.8736, 0.2159], ["Si", 0.3764, 0.6264, 0.2159], ["Ge", 0.6236, 0.3736, 0.2159], ["Si", 0.8764, 0.1264, 0.2159], ["Ge", 0.6236, 0.8736, 0.2159], ["Si", 0.8764, 0.6264, 0.2159], ["Si", 0.9986, 0.2486, 0.172], ["Ge", 0.2514, 0.0014, 0.172], ["Si", 0.9986, 0.7486, 0.172], ["Ge", 0.2514, 0.5014, 0.172], ["Si", 0.4986, 0.2486, 0.172], ["Ge", 0.7514, 0.0014, 0.172], ["Si", 0.4986, 0.7486, 0.172], ["Ge", 0.7514, 0.5014, 0.172], ["Si", 0.1236, 0.1264, 0.129], ["Si", 0.3764, 0.3736, 0.129], ["Si", 0.1236, 0.6264, 0.129], ["Si", 0.3764, 0.8736, 0.129], ["Si", 0.6236, 0.1264, 0.129], ["Si", 0.8764, 0.3736, 0.129], ["Si", 0.6236, 0.6264, 0.129], ["Si", 0.8764, 0.8736, 0.129], ["Si", 0.0058, 0.0004, 0.0865], ["Si", 0.2415, 0.2587, 0.0866], ["Si", 0.9999, 0.5017, 0.087], ["Si", 0.2498, 0.7498, 0.0845], ["Si", 0.4952, 0.0038, 0.0876], ["Si", 0.752, 0.2511, 0.0835], ["Si", 0.4985, 0.4987, 0.0845], ["Si", 0.7454, 0.7495, 0.0889], ["Ge", 0.0914, 0.3568, 0.0407], ["Si", 0.3726, 0.134, 0.0463], ["Ge", 0.1177, 0.8686, 0.0386], ["Si", 0.3715, 0.6234, 0.0412], ["Ge", 0.6181, 0.368, 0.0365], ["Si", 0.8984, 0.1373, 0.0438], ["Ge", 0.6062, 0.8628, 0.0466], ["Si", 0.8697, 0.6267, 0.047], ["Si", 0.9993, 0.1685, 0.9784], ["Ge", 0.2382, 0.0255, 0.0015], ["Si", 0.9517, 0.77, 0.0018], ["Ge", 0.2411, 0.4827, 0.0016], ["Si", 0.4505, 0.2741, 0.9973], ["Ge", 0.7688, 0.9796, 0.0195], ["Si", 0.5158, 0.7229, 0.9985], ["Ge", 0.735, 0.5238, 0.9987], ["O", 0.9923, 0.6968, 0.9595], ["O", 0.5188, 0.0187, 0.8997], ["Hf", 0.9269, 0.0171, 0.8888], ["O", 0.164, 0.5431, 0.8037], ["Hf", 0.8011, 0.4116, 0.6155], ["Hf", 0.367, 0.8411, 0.9089], ["O", 0.1916, 0.5467, 0.9498], ["O", 0.9702, 0.0559, 0.9462], ["O", 0.2893, 0.6562, 0.5733], ["O", 0.0476, 0.1518, 0.6303], ["Nb", 0.5354, 0.2094, 0.5903], ["Nb", 0.8798, 0.0945, 0.6572], ["O", 0.293, 0.4465, 0.5394], ["Nb", 0.5995, 0.6834, 0.8208], ["O", 0.8345, 0.9307, 0.8357], ["O", 0.6046, 0.3167, 0.808], ["Nb", 0.3174, 0.8937, 0.6139], ["O", 0.6849, 0.0846, 0.9829], ["O", 0.9184, 0.638, 0.8008], ["Hf", 0.8555, 0.3678, 0.9091], ["O", 0.268, 0.8681, 0.7215], ["O", 0.9684, 0.4741, 0.4763], ["Nb", 0.9869, 0.1525, 0.5647], ["O", 0.7312, 0.02, 0.6622], ["O", 0.208, 0.8041, 0.9406], ["O", 0.4173, 0.2041, 0.8552], ["O", 0.5336, 0.2003, 0.6515], ["O", 0.6341, 0.1246, 0.4442], ["O", 0.1724, 0.3956, 0.6281], ["Hf", 0.3876, 0.6253, 0.5187], ["Hf", 0.8912, 0.8623, 0.5119], ["O", 0.7395, 0.3331, 0.7364], ["O", 0.0367, 0.6431, 0.6291], ["O", 0.1507, 0.099, 0.7668], ["O", 0.0134, 0.7545, 0.544], ["O", 0.9186, 0.4581, 0.6701], ["O", 0.8356, 0.1135, 0.5964], ["O", 0.2899, 0.5631, 0.6627], ["Hf", 0.3033, 0.6496, 0.8184], ["O", 0.7941, 0.4878, 0.9484], ["O", 0.7007, 0.2655, 0.9127], ["O", 0.3879, 0.6781, 0.749], ["Hf", 0.0984, 0.5138, 0.6706], ["O", 0.497, 0.5393, 0.5804], ["Nb", 0.1855, 0.2568, 0.7544], ["O", 0.542, 0.7207, 0.5256], ["O", 0.273, 0.6967, 0.877], ["O", 0.9116, 0.2021, 0.8756], ["O", 0.7425, 0.0086, 0.9029], ["O", 0.8001, 0.753, 0.4743], ["O", 0.0918, 0.314, 0.8048], ["O", 0.4617, 0.7872, 0.9569], ["O", 0.3727, 0.7829, 0.6533], ["O", 0.4992, 0.9635, 0.4793], ["O", 0.267, 0.2633, 0.476], ["Nb", 0.8953, 0.3296, 0.7121], ["Nb", 0.3492, 0.1244, 0.9051], ["Hf", 0.1973, 0.9753, 0.8125], ["O", 0.4723, 0.2029, 0.9499], ["O", 0.7547, 0.3113, 0.4754], ["O", 0.9235, 0.9231, 0.6353], ["Nb", 0.2863, 0.7072, 0.7028], ["O", 0.0229, 0.4157, 0.876], ["Hf", 0.2155, 0.2184, 0.6316], ["O", 0.9389, 0.1623, 0.7119], ["O", 0.9859, 0.9881, 0.5532], ["O", 0.0793, 0.0634, 0.8505], ["O", 0.1255, 0.1128, 0.4412], ["O", 0.5124, 0.8024, 0.8652], ["O", 0.7343, 0.7343, 0.8514], ["Hf", 0.8664, 0.387, 0.5157], ["O", 0.5114, 0.2005, 0.7394], ["O", 0.7353, 0.9292, 0.5372], ["Nb", 0.0071, 0.501, 0.8209], ["O", 0.0251, 0.6363, 0.8665], ["O", 0.2958, 0.9871, 0.8702], ["O", 0.9949, 0.8438, 0.8889], ["O", 0.3749, 0.0367, 0.7866], ["O", 0.1268, 0.6181, 0.442], ["Hf", 0.4233, 0.8834, 0.7574], ["O", 0.9123, 0.4215, 0.7707], ["Nb", 0.3029, 0.2804, 0.5322], ["O", 0.9302, 0.3424, 0.5769], ["Nb", 0.9988, 0.7845, 0.6005], ["O", 0.4587, 0.214, 0.5339], ["O", 0.2173, 0.2247, 0.9038], ["O", 0.6641, 0.3091, 0.5878], ["O", 0.5833, 0.0488, 0.582], ["O", 0.0619, 0.8487, 0.8055], ["O", 0.1455, 0.1527, 0.9865], ["Hf", 0.6544, 0.6372, 0.581], ["O", 0.7729, 0.5091, 0.554], ["O", 0.3702, 0.2987, 0.6003], ["O", 0.0883, 0.3669, 0.7164], ["O", 0.6217, 0.6319, 0.9828], ["O", 0.9536, 0.2155, 0.5134], ["O", 0.2786, 0.2117, 0.6954], ["Nb", 0.4891, 0.1862, 0.8021], ["O", 0.4852, 0.9729, 0.7065], ["Hf", 0.0814, 0.2453, 0.8623], ["Nb", 0.9368, 0.7815, 0.8363], ["O", 0.4647, 0.5807, 0.8303], ["O", 0.3774, 0.9081, 0.5606], ["O", 0.3306, 0.058, 0.6349], ["O", 0.6323, 0.6165, 0.4406], ["O", 0.9598, 0.2902, 0.9529], ["O", 0.8129, 0.4328, 0.8441], ["O", 0.3035, 0.7314, 0.4778], ["O", 0.6713, 0.5685, 0.7819], ["O", 0.1321, 0.6454, 0.7136], ["Nb", 0.4433, 0.131, 0.6935], ["O", 0.5806, 0.8201, 0.787], ["O", 0.1536, 0.8723, 0.6118], ["O", 0.1778, 0.1956, 0.564], ["O", 0.5975, 0.8153, 0.5981], ["O", 0.703, 0.5538, 0.6318], ["O", 0.3562, 0.378, 0.9826], ["Nb", 0.7365, 0.4159, 0.7911], ["O", 0.9542, 0.9607, 0.4671], ["O", 0.849, 0.8687, 0.9878], ["O", 0.8139, 0.266, 0.6588], ["O", 0.6005, 0.0646, 0.8169], ["O", 0.8207, 0.7629, 0.5902], ["O", 0.4493, 0.5042, 0.4757], ["Hf", 0.6473, 0.9298, 0.8552], ["Nb", 0.6335, 0.1247, 0.9315], ["Hf", 0.5454, 0.9012, 0.5347], ["O", 0.3293, 0.2874, 0.7788], ["Hf", 0.7394, 0.9289, 0.6039], ["O", 0.3035, 0.8238, 0.8047], ["Nb", 0.1203, 0.6754, 0.921], ["Hf", 0.3312, 0.5085, 0.6031], ["O", 0.3195, 0.0062, 0.9499]]}, "definitions": "The barrier for holes is the channel's valence edge less the insulator's, and that for electrons is the insulator's conduction edge less the channel's. By our own rule, the glass's valence edge passes over one filled level for every 20 anions, which in oxides usually puts it 0.2 to 0.7 eV under the highest, and with nitrogen can put it further. Its conduction edge passes over up to as many empty levels that are spread over fewer than ten atoms.", "run_times": ["r²SCAN and HSE06 on the channel's crystal in our DFT code (8 atoms): 120 s on 16 vCPUs (Intel Xeon).", "melt, quench and vibrations of the glass with PET-MAD, 6 runs (104 atoms): 812 to 905 s each on 4 vCPUs (Intel Xeon).", "r²SCAN relaxation of the glass in our DFT code, 6 runs (104 atoms): 256 to 833 s each on 16 vCPUs (AMD EPYC, Intel Xeon).", "levels of the glass in our DFT code, once with HSE06 and twice with dielectric-dependent PBE0, 6 runs (104 atoms): 394 to 778 s each on 16 vCPUs (AMD EPYC, Intel Xeon).", "melt and quench of the insulator on the channel with PET-MAD, 10 runs (221 atoms): 998 to 1,683 s each on 16 vCPUs (AMD EPYC).", "r²SCAN relaxation of the stack in our DFT code, 10 runs (221 atoms): 234 to 936 s each on 16 vCPUs (AMD EPYC, Intel Xeon)."]}